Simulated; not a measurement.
{"formula": "K2ZnSnTe4", "space_group": "I-42m", "property": "spin–orbit splittings at the band edges", "method": {"name": "r²SCAN with spin–orbit coupling", "program": "dft", "known_error": "In our tests on 11 semiconductors with no atom heavier than tellurium, r²SCAN's split-off energies were typically 5% under the measured ones (in Carrier and Wei, arXiv:cond-mat/0403409), while its gaps are usually too narrow, and its spin splittings have had only one test against measurement (Sakano et al., arXiv:1205.3005)."}, "notes": ["The bands, and so the gap, were made self-consistent with spin–orbit coupling, with no atom moved.", "Coordinates of k are in the reciprocal axes of the conventional cell.", "The remaining notes are on the crystal's structure and ground state.", "Without spin–orbit coupling, a narrow gap in r²SCAN+rVV10 of a compound of Sb, Te, Hg or Tl can be too wide as well as too narrow.", "With spin–orbit coupling a gap in r²SCAN+rVV10 is usually too narrow, so it needn't be nearer the real one than the gap without."], "structure": {"cell": {"a": 8.568, "c": 7.097}, "sites": [["K", "4c", 0, 0.5, 0], ["Zn", "2a", 0, 0, 0], ["Sn", "2b", 0, 0, 0.5], ["Te", "8i", 0.1721, 0.1721, 0.2429]], "relaxed_in": "r²SCAN+rVV10", "starting_structure": "a calculated one, made by putting other elements into a structure from the Materials Project or the Crystallography Open Database and relaxing it with the learned potential PET-OMat"}, "values": {"r²SCAN_gap_without_the_coupling_eV": 0.88, "r²SCAN_gap_with_the_coupling_eV": 0.75, "valence_top_at": "near k = (0.19, 0.19, 0)", "conduction_bottom_at": "near k = (0.99, 0.01, 0)", "valence_spin_splitting_meV": 38, "valence_spin_splitting_coefficient_α_eV_Å": "under 0.05", "conduction_spin_splitting_meV": 3, "conduction_spin_splitting_coefficient_α_eV_Å": 0.14}, "ground_state": {"method": "r²SCAN+rVV10", "program": "dft", "energy_above_hull_meV_per_atom": 0, "magnetic_order": "none"}, "notes_on_the_results": {"notes": ["Without the coupling, neither edge is a threefold level that lies clear of the other bands, so no split-off energy is given.", "Spins at the valence edge: the band's two branches lie 38 meV apart. The edge lies 0.194 Å⁻¹ from Γ, where time reversal makes them meet, and 14 meV higher than the band there. Near Γ they have no splitting that is linear in k, or one with a coefficient under 0.05 eV Å. The fit gives about 0.043, which is too small to be resolved here.", "Spins at the conduction edge: the band's two branches lie 3.1 meV apart. The edge lies 0.011 Å⁻¹ from the zone-boundary point k = (1, 0, 0), where time reversal makes them meet, and under 1 meV lower than the band there. Near that point they part by 2αk, with a linear coefficient α of 0.14 eV Å across [0 0 1] and next to nothing along it. The spins turn the opposite way to k as k goes round the point, in Dresselhaus's pattern. Their component along any one axis makes up at most 50% of their squared length, with each direction of k weighted by its splitting squared. Rashba's pattern makes up 0% of the spins' squared length, with the same weights."]}, "run_times": {"this_property": ["r²SCAN single point, 2 runs (8 atoms): 6 s (32 k-points) and 9 s (144 k-points) on 4 vCPUs.", "r²SCAN single point with band energies, 2 runs (8 atoms, 5×5×5 k-mesh): 17 s (bands at 11 k-points) and 23 s (bands at 60 k-points) on 4 vCPUs.", "r²SCAN+SOC single point with band energies (8 atoms, 4×4×4 k-mesh, with a search for the band edges over many further k-points): 28 s on 16 vCPUs (AMD EPYC).", "Together these used 11 vCPU-minutes."]}}